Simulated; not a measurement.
{"material": "amorphous Al₅₉Si₃₃Sr₈ oxide", "family": "silicate glasses and oxynitrides", "design": {"base": "Al", "second": "Si", "second_percent": 33, "third": "Sr", "third_percent": 8, "fourth": null, "fourth_percent": 0, "nitrogen": 0}, "nominal_atomic_percent": {"Al": 22.48, "O": 61.9, "Si": 12.57, "Sr": 3.05}, "method": "One cell of this glass, which learned potentials quenched from the melt and DFT then relaxed. One cell's values scatter about the glass's. Springs kept the hot anions from pairing. So fast a quench leaves more disorder than a real glass has, and the composition may really crystallise or unmix. VASP then calculated the cells in r²SCAN+rVV10 at one k-point, without spin. A cell counts as relaxed if no force is over 0.15 eV/Å. A learned potential proposes how the ions follow a strain or a field, and directions in which it slides are pinned. That can leave one cell's modulus a fifth too high. The moduli are Voigt's averages, an upper bound. Neighbours are counted within 1.32 times the cation's usual distance to its three nearest anions, and their means are over the cations. The mean bond length averages each kind of bond's median. The formation energy is from the elements' crystals and molecules, whose runs had their own cutoff and k-meshes, with no correction. The electrons' responses are plain r²SCAN's. The spectrum is of independent electrons on a finer mesh, with the empty bands raised by HSE06's shift. Tauc's line is fitted where α is 30,000 to 200,000 per cm, and no gap is given where it ends well below the cells' lowest transitions. The index is at 633 nm, from ε∞ in a finite field, with that spectrum's dispersion.", "check_against_measurements": {"summary": "Against measurements on dense films and bulk glasses of oxides and oxynitrides, this method's mean error, and its root-mean-square error in a change, were: density 1% low and 5% (45 cases); Young's modulus 18% low and 21% (29 cases); index 1% high and 3% (34 cases); dielectric constant κ 3% low and 37% (76 cases); Tauc gap 13% low and 23% (31 cases, and 1 with no value). Over amorphous materials of all sorts, they were 1% high and 2% for 50 bond lengths, and 1% high and 13% for 53 coordination numbers. No formation energy or thermal conductivity was compared.", "properties": {"density": {"bar": "met", "least_change_taken_as_resolved": "12%"}, "Young's modulus": {"bar": "missed, with an error in a change of 21% (23% among films), against a bar of 11% and 64% for predicting no change", "least_change_taken_as_resolved": "26%"}, "refractive index": {"bar": "missed, with an error in a change of 4.1% among films, against a bar of 3.5% and 19% for predicting no change", "least_change_taken_as_resolved": "7%"}, "dielectric constant κ": {"bar": "missed, with an error in a change of 37% (45% among films), against a bar of 15% and 90% for predicting no change", "least_change_taken_as_resolved": "45%"}, "Tauc gap": {"bar": "missed, with an error in a change of 23%, against a bar of 9% and 39% for predicting no change", "least_change_taken_as_resolved": "26%"}, "mean bond length": {"bar": "missed, with an error in a change of 2.7% among films, against a bar of 2% and 22% for predicting no change", "least_change_taken_as_resolved": "4%"}, "mean coordination number": {"bar": "missed, with an error in a change of 13% (15% among films), against a bar of 10% and 69% for predicting no change", "least_change_taken_as_resolved": "17%"}}}, "atoms_in_the_cell": {"Al": 22, "O": 62, "Si": 13, "Sr": 3}, "density_g_per_cm3": 2.829, "youngs_modulus_gpa": 96.451, "mean_coordination": 4.395, "mean_bond_length_angstrom": 1.844, "formation_energy_ev_per_atom": -3.144, "bulk_modulus_gpa": 59.462, "shear_modulus_gpa": 39.219, "failures": [], "structure_from_the_learned_potential": {"cubic_cell_side_angstrom": 10.929, "positions_angstrom": {"Al": [[6.081, 10.821, 1.607], [7.237, 4.245, 8.374], [6.13, 1.3, 9.566], [5.593, 2.784, 6.235], [0.754, 8.486, 7.833], [3.184, 10.235, 1.318], [2.15, 9.448, 5.119], [0.496, 4.713, 4.891], [9.239, 2.081, 5.144], [8.202, 3.259, 1.377], [1.404, 3.527, 9.567], [8.943, 0.094, 1.098], [0.087, 1.907, 0.377], [3.197, 10.601, 7.038], [8.689, 10.249, 3.746], [6.434, 5.664, 5.565], [4.439, 7.011, 4.216], [0.775, 7.018, 10.774], [7.022, 9.649, 10.136], [9.818, 6.528, 5.965], [2.386, 7.592, 2.562], [9.512, 4.73, 10.336]], "O": [[9.107, 1.834, 0.932], [5.3, 6.701, 0.235], [7.622, 10.826, 2.42], [4.514, 5.563, 5.369], [6.811, 5.063, 3.958], [10.646, 0.24, 0.026], [8.021, 6.758, 6.023], [6.581, 3.149, 2.072], [10.777, 9.686, 8.706], [0.575, 9.727, 4.474], [6.689, 4.231, 6.66], [7.933, 2.722, 4.242], [2.72, 0.801, 8.221], [4.471, 0.226, 2.102], [9.937, 10.09, 2.398], [5.465, 7.394, 2.799], [2.621, 5.74, 7.149], [1.774, 10.482, 2.291], [1.823, 2.001, 10.367], [2.088, 9.156, 6.899], [6.751, 0.456, 0.078], [10.558, 7.663, 6.913], [10.846, 3.561, 10.595], [8.185, 8.603, 4.158], [9.242, 0.424, 4.861], [1.917, 6.282, 1.031], [1.016, 4.59, 2.844], [6.699, 2.825, 9.138], [10.513, 6.157, 4.397], [10.417, 4.889, 6.42], [3.072, 8.229, 4.186], [0.612, 3.34, 8.068], [4.756, 9.902, 7.25], [6.73, 10.768, 8.697], [6.289, 5.542, 9.048], [2.59, 4.817, 9.616], [5.333, 2.861, 4.46], [3.161, 6.066, 3.087], [3.269, 3.822, 1.593], [4.466, 1.707, 9.99], [7.21, 9.537, 6.378], [2.156, 4.225, 5.155], [4.066, 3.418, 6.832], [0.596, 2.142, 2.046], [0.327, 8.656, 0.122], [10.197, 6.2, 10.88], [2.99, 0.062, 5.328], [6.539, 8.183, 9.324], [4.118, 6.967, 8.915], [1.495, 7.179, 9.085], [9.058, 4.456, 8.579], [6.104, 1.17, 6.624], [10.67, 3.088, 4.389], [9.496, 4.094, 2.259], [7.972, 4.417, 0.118], [8.76, 9.69, 10.692], [9.298, 2.535, 6.816], [3.549, 8.459, 1.426], [0.717, 8.06, 2.546], [6.028, 9.155, 0.828], [5.882, 7.475, 5.302], [2.984, 10.545, 10.586]], "Si": [[2.744, 6.151, 8.693], [3.012, 0.989, 9.77], [5.127, 7.882, 1.345], [6.644, 3.463, 3.686], [10.427, 9.736, 10.234], [7.331, 8.204, 5.477], [2.407, 5.045, 2.046], [10.11, 3.708, 7.494], [10.83, 3.369, 2.775], [3.345, 4.674, 6.141], [0.519, 9.645, 2.884], [5.623, 6.909, 9.528], [6.187, 10.57, 7.134]], "Sr": [[9.377, 6.677, 2.415], [5.188, 4.015, 0.08], [3.134, 1.804, 3.609]]}}, "structure_relaxed_by_dft": {"cubic_cell_side_angstrom": 10.912, "positions_angstrom": {"Al": [[6.076, 10.811, 1.617], [7.233, 4.244, 8.353], [6.13, 1.302, 9.554], [5.579, 2.777, 6.231], [0.748, 8.471, 7.818], [3.174, 10.216, 1.313], [2.147, 9.416, 5.115], [0.496, 4.706, 4.869], [9.227, 2.065, 5.152], [8.181, 3.26, 1.366], [1.42, 3.542, 9.568], [8.938, 0.104, 1.099], [0.085, 1.918, 0.37], [3.186, 10.581, 7.029], [8.679, 10.234, 3.743], [6.421, 5.652, 5.555], [4.427, 6.986, 4.208], [0.773, 7.026, 10.766], [7.019, 9.642, 10.129], [9.796, 6.51, 5.942], [2.379, 7.567, 2.552], [9.495, 4.743, 10.319]], "O": [[9.091, 1.843, 0.921], [5.295, 6.692, 0.226], [7.616, 10.822, 2.426], [4.508, 5.547, 5.362], [6.801, 5.049, 3.948], [10.631, 0.256, 0.015], [8.001, 6.74, 6.013], [6.568, 3.129, 2.068], [10.752, 9.68, 8.674], [0.57, 9.683, 4.472], [6.68, 4.219, 6.644], [7.922, 2.706, 4.248], [2.701, 0.808, 8.2], [4.46, 0.219, 2.097], [9.924, 10.085, 2.396], [5.456, 7.361, 2.794], [2.615, 5.739, 7.135], [1.769, 10.46, 2.289], [1.825, 2.008, 10.355], [2.088, 9.133, 6.892], [6.738, 0.456, 0.084], [10.547, 7.631, 6.899], [10.838, 3.583, 10.587], [8.174, 8.584, 4.144], [9.232, 0.406, 4.88], [1.911, 6.266, 1.029], [1.012, 4.573, 2.849], [6.704, 2.824, 9.123], [10.481, 6.142, 4.373], [10.4, 4.878, 6.4], [3.061, 8.202, 4.176], [0.631, 3.361, 8.068], [4.743, 9.884, 7.267], [6.734, 10.756, 8.686], [6.278, 5.539, 9.015], [2.618, 4.822, 9.604], [5.314, 2.855, 4.457], [3.161, 6.041, 3.084], [3.255, 3.793, 1.586], [4.463, 1.707, 9.963], [7.193, 9.52, 6.365], [2.152, 4.206, 5.143], [4.059, 3.412, 6.842], [0.591, 2.13, 2.043], [0.348, 8.668, 0.118], [10.17, 6.217, 10.864], [2.988, 0.046, 5.316], [6.547, 8.179, 9.312], [4.115, 6.991, 8.888], [1.486, 7.171, 9.071], [9.05, 4.458, 8.567], [6.092, 1.163, 6.603], [10.642, 3.074, 4.387], [9.472, 4.091, 2.253], [7.955, 4.432, 0.12], [8.752, 9.678, 10.687], [9.295, 2.521, 6.823], [3.54, 8.442, 1.421], [0.707, 8.031, 2.532], [6.038, 9.136, 0.845], [5.865, 7.463, 5.289], [2.979, 10.525, 10.561]], "Si": [[2.747, 6.16, 8.676], [3.006, 0.993, 9.748], [5.118, 7.867, 1.344], [6.632, 3.446, 3.683], [10.414, 9.734, 10.208], [7.316, 8.187, 5.464], [2.4, 5.025, 2.043], [10.108, 3.704, 7.487], [10.801, 3.356, 2.773], [3.336, 4.661, 6.135], [0.516, 9.616, 2.879], [5.621, 6.908, 9.501], [6.177, 10.549, 7.132]], "Sr": [[9.321, 6.665, 2.396], [5.173, 4.015, 0.074], [3.097, 1.796, 3.605]]}}, "run_times": ["melt and quench on the learned potential PET-MAD-S 1.6 (with VASP's single points, to correct its pressure), 6 runs (97 to 100 atoms): 2,839 to 3,042 s each on 4 vCPUs (Intel Xeon).", "r²SCAN+rVV10 relaxation in VASP, 6 runs (97 to 100 atoms): 169 to 435 s each on 16 vCPUs (AMD EPYC, Intel Xeon).", "r²SCAN response to a field in VASP, 4 runs (97 to 100 atoms): 536 to 1,272 s each on 16 vCPUs (AMD EPYC, Intel Xeon).", "r²SCAN+rVV10 force constants in VASP, 4 runs (97 to 100 atoms): 518 to 617 s each on 16 vCPUs (AMD EPYC, Intel Xeon).", "r²SCAN+rVV10 elastic constants in VASP, 6 runs (97 to 100 atoms): 568 to 1,647 s each on 16 vCPUs (AMD EPYC, Intel Xeon).", "HSE06 levels in VASP, 4 runs (97 to 100 atoms): 119 to 171 s each on 16 vCPUs (AMD EPYC, Intel Xeon).", "r²SCAN optical spectrum in VASP, 4 runs (97 to 100 atoms): 369 to 944 s each on 16 vCPUs (AMD EPYC, Intel Xeon)."]}